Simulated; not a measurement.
{"formula": "LiIn5Cl6", "space_group": "C2/m", "property": "effective masses", "method": {"name": "r²SCAN+rVV10 without spin–orbit coupling or phonons, as the bare bands' conductivity masses, averaged over each edge's carriers at 300 K", "program": "The DFT code and BoltzTraP2 26.3.1", "known_error": "In our tests against HSE06 with spin–orbit coupling, r²SCAN's mean masses were 8% off for the electrons of 12 semiconductors and 13% off for the holes of nine, which were mostly too light."}, "notes": ["A carrier's mass is the harmonic mean over directions.", "The distance to the next band is the least at one k-point, among the states within 0.1 eV of the edge.", "Spin–orbit coupling on its heavy atoms can change the masses markedly.", "Coordinates of k are in the reciprocal axes of the conventional cell."], "caution": "The crystal's structure or ground state is in some doubt; see the notes after the results.", "values": {"electron_mass_mₑ": 0.41, "electron_masses_by_direction_mₑ": {"at 18° from c": 0.21, "along b": 0.63, "at 18° from the normal to the bc plane": 0.97}, "electron_density_of_states_mass_mₑ": 0.5, "effective_density_of_conduction_states_at_300_K_per_cm3": 8.9e+18, "conduction_bottom_at": "Γ", "distance_to_the_next_conduction_band_eV": 1.53, "hole_mass_mₑ": 0.49, "hole_masses_by_direction_mₑ": {"along b": 0.29, "at 14° from [10−1]": 0.56, "at 22° from the normal to the ab plane": 1.1}, "hole_density_of_states_mass_mₑ": 0.89, "effective_density_of_valence_states_at_300_K_per_cm3": 2.1e+19, "valence_top_at": "zone-boundary point k = (0.5, 0.5, −0.5)", "distance_to_the_next_valence_band_eV": 1.1}, "structure": {"cell": {"a": 8.164, "b": 11.294, "c": 7.086, "beta": 102.42}, "sites": [["Li", "2a", 0, 0, 0], ["In", "2d", 0, 0.5, 0.5], ["In", "4g", 0, 0.3489, 0], ["In", "4h", 0, 0.1939, 0.5], ["Cl", "4i", 0.1821, 0, 0.6926], ["Cl", "8j", 0.1879, 0.1526, 0.188]], "relaxed_in": "r²SCAN+rVV10", "starting_structure": "a calculated one from the Alexandria database"}, "ground_state": {"method": "r²SCAN+rVV10", "program": "dft", "energy_above_hull_meV_per_atom": 52, "magnetic_order": "none"}, "notes_on_the_results": {"notes": ["The remaining notes are on the crystal's structure and ground state.", "At its size, the gap in r²SCAN+rVV10 is typically 20 to 40% too narrow, by our tests, and can be under half the real one."]}, "run_times": {"this_property": ["r²SCAN+rVV10 single point with band energies, 6 runs (12 atoms, 84 k-points): from 7 s (bands at 56 k-points) to 50 s (bands at 277 k-points) on 16 vCPUs, summing to 2.4 min.", "BoltzTraP2, band interpolation and Boltzmann transport (12 atoms, 2 bands, 818 irreducible k-points): 20 s on 4 vCPUs (Intel Xeon).", "Together these used 40 vCPU-minutes."]}}